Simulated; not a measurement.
{"formula": "KNiH9C2O10", "space_group": "P-1", "property": "dielectric response", "method": {"name": "r²SCAN+U (U = 2.4 eV on Ni) finite displacements for the vibrations and the Born charges, by forces and Berry phases, and HSE06 perturbation theory for the electronic permittivity, at 0 K, in its magnetic order", "program": "dft", "known_error": "In our tests of this method on magnetic insulators in which HSE06 gave a value, most of them with a U, the electronic permittivity was typically 5% from the measured one (12 crystals, whose mean errors reached 10%), and the static one typically 7% (15, many measured at room temperature, whose mean errors reached 21%), but no tested crystal was molecular or hydrogen-bonded."}, "notes": ["Perturbation theory here doesn't take r²SCAN with spin, so the electronic permittivity is HSE06's, on the same structure.", "The indices and the reflectance, at normal incidence, hold well below the gap and above the vibrations, and the polarisability is by Clausius and Mossotti's relation. A single permittivity is a mean over directions, and the single index and the reflectance follow from the mean electronic permittivity. The principal indices are listed lowest first, and the birefringence is their spread.", "Tensors have x along a and y in the plane of a and b, and a Born tensor is that of the atom at its site's listed position, with a row for each direction of the field. An element's sites are numbered in the structure's order.", "The listed frequencies are harmonic, at Γ and transverse, with each degenerate set given once, and a negative one is imaginary. Stability away from Γ wasn't calculated.", "The remaining notes are on the crystal's structure and ground state.", "In our tests on oxides of divalent Mn or Ni, the gap in r²SCAN with a U was mostly too narrow, by up to 1.8 eV.", "r²SCAN+U can choose the wrong magnetic order, or give one to a crystal that really has none."], "caution": "Some of these results are doubtful; see the notes after them.", "structure": {"cell": {"a": 5.335, "b": 6.618, "c": 6.928, "alpha": 63.34, "beta": 90.42, "gamma": 72.32}, "sites": [["K", "1a", 0, 0, 0], ["Ni", "1h", 0.5, 0.5, 0.5], ["H", "1c", 0, 0.5, 0], ["H", "2i", -0.0076, 0.3398, 0.4243], ["H", "2i", 0.1997, 0.7941, 0.5956], ["H", "2i", 0.3641, 0.2536, 0.8734], ["H", "2i", 0.4238, 0.0855, 0.7559], ["C", "2i", 0.3695, 0.3086, 0.2053], ["O", "2i", 0.1381, 0.7321, 0.504], ["O", "2i", 0.1998, 0.3279, 0.0536], ["O", "2i", 0.2831, 0.4387, 0.2983], ["O", "2i", 0.3945, 0.8386, 0.7497], ["O", "2i", 0.4694, 0.2117, 0.7721]], "relaxed_in": "r²SCAN+U (U = 2.4 eV on Ni)", "starting_structure": "a calculated one from the Open Quantum Materials Database"}, "values": {"static_permittivity": null, "electronic_permittivity": 2.38, "ionic_permittivity": null, "refractive_index": 1.54, "principal_refractive_indices": [1.456, 1.566, 1.598], "birefringence": 0.142, "reflectance_below_the_gap": 0.045, "electronic_polarisability_Å3_per_formula_unit": 15.4, "static_permittivity_tensor": null, "electronic_permittivity_tensor": [[2.38, -0.06, 0.13], [-0.06, 2.46, 0.16], [0.13, 0.16, 2.29]], "born_charges_e": [{"site": "K", "mean": 1.24, "tensor": [[1.28, -0.04, 0.05], [-0.03, 1.27, -0.02], [0.07, 0.02, 1.18]]}, {"site": "Ni", "mean": 1.98, "tensor": [[1.84, 0.11, -0.01], [0.16, 2.06, 0.21], [-0.05, 0.19, 2.04]]}, {"site": "H1", "mean": 1.04, "tensor": [[1.44, -1.26, 0.54], [-0.74, 1.07, -0.42], [0.69, -0.8, 0.61]]}, {"site": "H2", "mean": 0.54, "tensor": [[0.9, 0.08, -0.18], [-0.08, 0.3, 0.01], [-0.17, -0.07, 0.41]]}, {"site": "H3", "mean": 0.67, "tensor": [[0.82, 0.41, 0.46], [0.31, 0.61, 0.19], [0.39, 0.26, 0.58]]}, {"site": "H4", "mean": 0.66, "tensor": [[0.41, -0.22, -0.19], [-0.3, 0.75, 0.44], [-0.25, 0.49, 0.81]]}, {"site": "H5", "mean": 0.67, "tensor": [[0.35, 0.17, 0.06], [0.38, 1.33, 0.05], [0.05, -0.02, 0.33]]}, {"site": "C", "mean": 2.11, "tensor": [[2.03, -0.59, 1.02], [-0.86, 2.43, 0.7], [1.03, 0.97, 1.86]]}, {"site": "O1", "mean": -1.09, "tensor": [[-1.38, -0.12, -0.2], [0.12, -1.03, -0.11], [-0.11, -0.14, -0.85]]}, {"site": "O2", "mean": -1.61, "tensor": [[-1.8, 0.46, -0.84], [0.29, -1.36, -0.32], [-0.93, -0.19, -1.67]]}, {"site": "O3", "mean": -1.41, "tensor": [[-1.1, 0.02, -0.08], [0.16, -1.9, -0.72], [-0.09, -0.82, -1.24]]}, {"site": "O4", "mean": -1.47, "tensor": [[-1.69, 0.41, -0.47], [0.44, -1.79, 0.01], [-0.46, -0.06, -0.93]]}, {"site": "O5", "mean": -1.19, "tensor": [[-0.81, -0.02, 0.13], [-0.13, -1.54, -0.13], [0.19, -0.1, -1.23]]}], "infrared_active_frequencies_cm-1": [-495, 85, 93, 130, 131, 146, 177, 196, 211, 219, 224, 274, 297, 347, 373, 418, 630, 686, 700, 713, 793, 826, 857, 912, 977, 1075, 1273, 1479, 1524, 1649, 1669, 1690, 3131, 3251, 3309, 3530], "permittivity_that_each_adds": null, "other_optical_frequencies_cm-1": [78, 136, 142, 159, 190, 215, 241, 269, 288, 331, 402, 461, 635, 700, 757, 804, 810, 864, 871, 903, 1000, 1092, 1416, 1518, 1665, 1681, 3123, 3260, 3297, 3528], "highest_polar_longitudinal_frequency_cm-1": 3562}, "ground_state": {"method": "r²SCAN+U", "program": "dft", "energy_above_hull_meV_per_atom": 0, "magnetic_order": "ferromagnetic", "kind_of_order_is_decided_in_this_method": false}, "notes_on_the_results": {"notes": ["The static permittivity is too unsure to count as a result. A vibration at Γ is imaginary, at 495i cm⁻¹, so in r²SCAN+U the crystal would distort, unless zero-point motion or heat holds it. The ions' response holds only at a minimum. Moving the atoms along the vibration at 495i cm⁻¹ would lower the space group to P1. From the electrons and the real vibrations alone, the static permittivity would be principal values of 4.59, 5.31 and 7.47, with a mean of 5.79. That leaves out a polar vibration that came out imaginary or at zero, so a real crystal's value may be far higher for a field along that vibration's dipole.", "The lowest optical vibration's kinetic energy is 73% H, 13% C and 12% O, and the highest one's 94% H.", "By site, the lowest vibration's kinetic energy is 68% H1 and 13% C.", "A proton lies in a short hydrogen bond, which harmonic vibrations describe poorly.", "The structure's symmetry forbids piezoelectricity.", "For comparison, the crystal was relaxed again and calculated wholly in PBEsol, with a U of 6.2 eV on Ni. Its volume there is 0.4% larger. Its gap on the k-mesh is then 4.32 eV. That gives a mean electronic permittivity of 2.54 and no firm static one, with the lowest vibration at 36 cm⁻¹. That relaxation, and any run in PBEsol with phonons or Berry phases, count in this record's times, but not in its values.", "The remaining notes are on the crystal's structure and ground state.", "The magnetic order is undecided, since the lowest states are too close to rank with confidence.", "The gap depends on the order: in r²SCAN+U and on the same k-points, another state, with opposed spins and no net moment, has a gap that is 0.13 eV wider."]}, "run_times": {"this_property": ["r²SCAN+U finite-difference Γ-point phonons with their ground state (23 atoms, 60 k-points, spin-polarised): 7.7 min on 16 vCPUs (AMD EPYC).", "r²SCAN+U single point with Berry-phase polarisation, 70 runs (23 atoms, 80 k-points, spin-polarised): 11 to 18 s each on 16 vCPUs (AMD EPYC), summing to 18 min.", "HSE06 single point (23 atoms, 12 k-points, spin-polarised): 16 s on 16 vCPUs (AMD EPYC).", "HSE06 DFPT permittivity and Born charges with their ground state (23 atoms, 12 k-points, further k-points of its own for the field's response, spin-polarised): 2.1 min on 16 vCPUs (AMD EPYC).", "PBEsol+U single point, 2 runs (23 atoms, spin-polarised): 6 s (60 k-points) and 19 s (210 k-points) on 16 vCPUs (AMD EPYC).", "PBEsol+U relaxation (23 atoms, 60 k-points, spin-polarised, 8 steps): 20 s on 16 vCPUs (AMD EPYC).", "PBEsol+U single point with band energies, 3 runs (23 atoms, 210 k-points, spin-polarised): from 19 s (bands at 192 k-points) to 21 s (bands at 45 k-points) on 16 vCPUs (AMD EPYC), summing to 61 s.", "PBEsol+U DFPT Γ-point phonons, permittivity and Born charges with their ground state (23 atoms, 60 k-points, further k-points of its own for the field's response, spin-polarised): 64 s on 16 vCPUs (AMD EPYC).", "Together these used 8.2 vCPU-hours."]}}